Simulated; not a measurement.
{"formula": "NbP", "space_group": "I4_1md", "property": "a calculation that gave no result", "of": {"calculation": "a search for hops in a learned potential", "settings": {"ion": "Nb", "by": "vacancy"}}, "method": {"name": "a search for hops in a learned potential, for the crystal as relaxed in r²SCAN", "program": "UPET 0.3.1, and the DFT code"}, "caution": "The crystal's structure or ground state is in some doubt; see the notes after the results.", "structure": {"cell": {"a": 3.34, "c": 11.448}, "sites": [["Nb", "4a", 0, 0, 0], ["P", "4a", 0, 0, 0.4171]], "relaxed_in": "r²SCAN", "starting_structure": "a calculated one from the Materials Project"}, "ground_state": {"method": "r²SCAN", "program": "dft", "energy_above_hull_meV_per_atom": 0, "magnetic_order": "none"}, "notes_on_the_results": {"notes": ["No barrier is given for Nb by vacancies, since the lowest path that was found between Nb's own sites needs a hop of 3.31 Å, while P's lie 2.54 Å from them, so that a cycle of jumps through those, which isn't tried, may be lower. So DFT had no sound path to calculate. The search ran in the learned potential PET-MAD, in a supercell of 64 atoms that repeats every 9.4 Å, with the crystal's lattice held. The vacancy and its saddles were then relaxed again in a cell of 256 atoms (17.6 Å), whose energies are given. Energies are counted from the vacancy's lowest form. The lowest hops are one of 3.31 Å along ⟨201⟩, with its saddle at 3.44 eV; one of 3.34 Å along a, at 3.81 eV. Of 5 candidate hops, 2 were followed to a saddle. As the potential relaxes them, without DFT, the hops that it followed to a saddle cross the crystal in all three directions at 3.44 eV, which fails a check and may be far off. That figure doesn't count as a value. Every barrier, place, length and energy here, but the perfect crystal's, comes from structures that the learned potential relaxed and DFT didn't. Within one search, any second potential only recalculates the energies, with no atom moved, and its figures aren't given here.", "The remaining notes are on the crystal's structure and ground state.", "The ground state's bands, in r²SCAN, touch or overlap only slightly, and that functional can close a real gap."]}, "run_times": {"this_calculation": ["The learned potential PET-MAD, relaxations and nudged elastic bands for a vacancy's hops (63 atoms, at least 2 paths, minima and saddles relaxed again with 255 atoms): 86 s on 16 vCPUs (Intel Xeon)."]}}